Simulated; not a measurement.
{"film": "amorphous InGaZnO₄ (cooled at 270 K/ps)", "defect": "an oxygen vacancy", "series": "Oxygen vacancies in amorphous InGaZnO₄ (cooled at 270 K/ps), from site to site", "method": "Plane-wave PAW DFT in our DFT code, at the one k-point (¼, ¼, ¼) and at the film's own fixed lattice. r²SCAN found the structures, with the middle of a smooth cutoff at 330 eV in the searches and then at 540 eV. HSE06, DD-PBE0 and HISS are single points at those structures, at 510 eV. DD-PBE0 has 1/ε∞ = 0.279 of exact exchange, by the film's calculated ε∞, and HISS is a double range-separated hybrid. An even number of electrons was relaxed without spin, and then tested for a lower magnetic state in r²SCAN, but in the hybrids only at saddles with a narrow gap. \"HSE06, relaxed\" is no single point, but has each structure converged again in HSE06. At each charge DFT relaxed starting structures about the site, and for a full shell that stayed there a learned potential proposed more. The lowest form at the site was taken, which needn't be the lowest in the cell. Where hops were searched, it then settled, step by step, into any lower minimum that it reaches with its electrons kept, either over less than 0.2 eV or, if that minimum is no hop away, by a way no higher than its lowest hop. Values are for the settled form unless they say otherwise. A vacancy lies at that O site of the perfect film which is left over when all O are matched to those by the least movement, so it can move while trapped electrons stay on some of the same metals. An ionised one often settles at another site, and its main level then includes that move. Annealing, which wasn't done, would let an ionised one find lower sites and the glass close up further about it, and so raise its levels. A formation energy has the Fermi level at the conduction edge, counts O from ½O₂ and H from ½H₂ at rest, and has Kumagai and Oba's correction for a charge's images. A level (q/q′) is the Fermi level at which those charges tie. Levels are counted from the same method's conduction edge in the perfect cell, with its atoms at rest, so a negative one is in the gap and a positive one in the band. That edge is at Γ, from a 2×2×2 mesh. Electrons that spread over more than a quarter of the atoms are the band's, and give no value. Atoms' shares and charges, lengths and harmonic wavenumbers are r²SCAN's. A free energy adds the ideal gas and three modes for each atom that comes or goes, and no other change in the film's vibrations or edges. To see whether the glass itself had relaxed, each full shell's form was undone, with any missing O put back in the best of up to 25 holes. A form one hop away wasn't, and may include such a gain. It's the end of one of the lowest few hops, and others may end lower. In, Ga and Zn count as bonded to O within 2.65, 2.35 and 2.5 Å, and to H within 2.45, 2.2 and 2.25. A bond to O is broken or made if it passes that by 0.15 Å on both sides. Coordinates are in Å from the O, the vacant site, the H or the middle of two H.", "film's_making": "The film is modelled by 8 cubic, periodic and stoichiometric cells of 168 atoms, with no surface and no hydrogen of their own. A learned potential cooled each from a melt, at 270 K/ps from 1,900 to 700 K, at no pressure. r²SCAN relaxed the cells to zero pressure, though a cube keeps a shear stress of about 1 GPa, and aged them: it put a vacancy (neutral, and +2) or a proton at each O, or a hydride beside each metal atom, relaxed, undid that and relaxed again, and kept any form that was over 0.04 eV lower with no O–O or metal–metal bond. A wider search can still find lower ones. A sputtered or ALD film isn't made so, and its structure may differ.", "known_errors": "At 34 sites r²SCAN's search was repeated with twice the effort and another seed. Of their 60 forms, 49 kept their energy within 0.05 eV. Seven came out lower, by up to 0.4 eV (about 30% of r²SCAN's gap), and four higher, by up to 0.75. Forms in five compositions were relaxed again in cells eight times as large, in r²SCAN at the lower cutoff and with no new search. Some bare vacancies then gave their electrons to the band, and fell by 0.4 to 1.5 eV (30% of r²SCAN's gap or more), so the small cell can hold forms that a film wouldn't. They were all three neutral ones whose filled level lay within 0.3 eV of the conduction edge, three of 13 from there to 0.7, and seven of nine at +1 within 0.6, but none of 13 deeper forms. With electrons kept at the defect, 39 levels moved by 0.05 eV (root mean square; 4% of that gap), and 81 formation energies by 0.06, but 20 others, in which more than five atoms move over 0.5 Å, by 0.18 (15%). At the same structures, 16 r²SCAN levels differed in VASP by 0.04 eV, and 40 formation energies by 0.07 (root mean squares; 3 and 5% of the gap). From each method's conduction edge, 29 levels lay on average 0.57 eV higher in r²SCAN than in the RPA with G₀W₀'s edge, and 0.40 higher in HSE06 (19 and 14% of G₀W₀'s gap). DD-PBE0's and HISS's differed from the RPA's by 2 and 5% of it (root mean squares), though their gaps are 17% wider. Where the ionised vacancy barely stays at its site, how far it settles depends on the search. ", "lab_check": "We found no measured thermodynamic level or formation energy of this defect in an amorphous film, so those and their trends with composition are unchecked. In crystalline ZnO, each method makes the vacancy deep, with no stable +1 charge, as is observed. Its filled level's depth there was 32% (1.0 eV) less than its absorption peak's energy in HSE06, which misses our bar of 0.8 eV, and 9 to 11% less in DD-PBE0 and HISS. With no bar set, 53 neutral vacancies' filled levels in amorphous InGaZnO₄ were compared with the mean optical depths of states in two sorts of transistor, which were put down to vacancies only by comparison with DFT. On average HSE06's were 17 and 31% too shallow, DD-PBE0's 36 and 13% too deep, and HISS's within 15%. HSE06's gap of amorphous InGaZnO₄ is 21% under measured ones, and DD-PBE0's and HISS's are 8 to 9% over.", "cell": {"atoms": "In24 Ga24 Zn24 O96", "side_Å": 12.91, "film's_density_g/cm³": 5.75}, "site": "cell 6, site 100 (In2GaZn), an O that was chosen at random, apart from its cell's others", "that_O_in_the_perfect_film": {"its_metals_(and_how_many_O_each_has)": "Ga at 1.83 Å (4 O), Zn at 2.03 Å (5 O), In at 2.20 Å (5 O), In at 2.27 Å (6 O)", "Bader_charge_e": -1.3, "electron's_potential_energy_over_the_mean_at_O_eV": -0.07, "atoms_within_3.5_Å_xyz": "O 0.00 0.00 0.00; Ga 1.07 1.46 0.24; Zn -1.33 0.25 1.51; In -0.57 -0.55 -2.05; In 0.93 -1.86 0.92; O -0.05 2.00 1.72; O -1.00 -1.76 1.76; O -0.07 -2.43 -1.24; O 1.54 -0.30 -2.27; O 0.85 2.69 -1.13; O 2.76 1.11 0.77; O -1.81 2.53 -0.51; O 1.57 -0.67 2.66; O -2.60 -0.91 -1.78; Ga -0.77 2.63 -2.04; O -0.93 1.19 -3.13"}, "cell's_gap_eV": {"r²SCAN": 1.33, "HSE06": 2.44, "DD-PBE0": 3.42, "HISS": 3.37, "HSE06, relaxed": 2.51}, "calculated_static_permittivity_in_the_correction": 12.3, "charges": [{"charge": "+2", "starting_structures": "29, of which 4 went to another place or bonding", "has_settled_at_another_O_site": {"its_metals_(and_how_many_O_each_has)": "Zn at 2.06 Å (5 O), In at 2.10 Å (6 O), Zn at 2.12 Å (5 O), In at 2.21 Å (6 O)", "Bader_charge_e": -1.27, "electron's_potential_energy_over_the_mean_at_O_eV": 0.61}, "from_the_chosen_site_Å": 2.68, "film's_change": {"furthest_move": "O by 2.45 Å", "move_over_0.5_Å": "8 O, 3 Zn and 2 In", "bonds_broken": "5 In–O and 3 Zn–O", "bonds_made": "3 In–O, 2 Ga–O and 3 Zn–O"}, "atoms_within_3.5_Å_xyz": "O -0.07 -1.35 1.77; In 2.14 -0.14 -0.98; Zn -1.28 0.04 1.98; In -0.14 -2.37 -0.06; O -2.35 0.27 0.36; O 0.89 1.83 -1.38; Zn -0.29 2.52 0.16; O 2.48 0.70 0.88; O -1.71 -1.80 -1.24; O 2.03 -1.95 0.29; O 0.82 -0.57 -2.71; O -0.40 1.91 2.14; Zn 1.46 1.40 2.42; Ga -3.27 -1.10 -0.53", "formation_energy_eV": {"r²SCAN": 1.89, "HSE06": 1.96, "DD-PBE0": 2.79, "HISS": 2.82, "HSE06, relaxed": 2.05}, "of_which_the_images'_correction_in_r²SCAN_eV": 0.37, "formation_energy_at_the_chosen_site,_before_it_settles_eV": {"r²SCAN": 2.76, "HSE06": 2.82, "DD-PBE0": 3.67, "HISS": 3.75, "HSE06, relaxed": 2.89}}, {"charge": "+1", "starting_structures": "5, of which 5 gave electrons to the conduction band", "no_form": "r²SCAN found none here, and the hybrids weren't tried."}, {"charge": "0", "starting_structures": "35, of which 8 gave electrons to the conduction band", "trapped_electrons": {"of_the_highest_filled_level": "Ga with 3 O has 24% (and gains 0.70 e), In with 4 O has 11% (and gains 0.35 e)", "closest_of_those_metals": "Ga–In at 2.85 Å, against 3.40 in the perfect film"}, "film's_change": {"furthest_move": "Ga by 0.90 Å", "move_over_0.5_Å": "1 Ga and 1 In", "bonds_broken": "1 Ga–O", "bonds_made": "1 In–O and 1 Ga–O"}, "atoms_within_3.5_Å_xyz": "Ga 1.30 0.78 -0.32; Zn -1.34 0.33 1.76; In 1.04 -1.71 1.03; O -0.13 1.83 1.76; O -0.96 -1.61 1.71; O 1.51 -0.16 -2.15; O -0.11 -2.35 -1.42; In -0.72 -0.77 -2.60; O 0.91 2.47 -1.18; O 2.86 1.00 0.68; O -1.80 2.48 -0.51; Ga -0.74 2.51 -2.02; O -2.63 -0.90 -1.81; O 1.68 -0.68 2.86", "trapped_electrons'_Kohn–Sham_level_eV": {"r²SCAN": -0.35, "HSE06": -0.82, "DD-PBE0": -1.64, "HISS": -1.2, "HSE06, relaxed": -1.01}, "formation_energy_eV": {"r²SCAN": 3.68, "HSE06": 3.51, "DD-PBE0": 3.6, "HISS": 4.03, "HSE06, relaxed": 3.5}, "a_lower_form_one_hop_away": {"hop": "the vacancy moves", "barrier_in_r²SCAN_eV": 0.69, "formation_energy_eV": {"r²SCAN": 2.73, "HSE06": 2.37, "DD-PBE0": 2.41, "HISS": 2.61, "HSE06, relaxed": 2.35}}}], "level_(+2/0)_from_the_conduction_edge_eV": {"r²SCAN": 0.9, "HSE06": 0.78, "DD-PBE0": 0.41, "HISS": 0.61, "HSE06, relaxed": 0.73}, "that_level_with_the_lower_forms_one_hop_away_eV": {"r²SCAN": 0.42, "HSE06": 0.21, "DD-PBE0": -0.19, "HISS": -0.1, "HSE06, relaxed": 0.15}, "stable_charge_at_the_conduction_edge,_before_any_hop": {"r²SCAN": "+2", "HSE06": "+2", "DD-PBE0": "+2", "HISS": "+2", "HSE06, relaxed": "+2"}, "those_methods_agree_on_it": true, "levels_with_every_charge_at_the_chosen_site_eV": {"(+2/0)": {"r²SCAN": 0.46, "HSE06": 0.34, "DD-PBE0": -0.03, "HISS": 0.14, "HSE06, relaxed": 0.3}}, "notes": ["At charge 0, r²SCAN's search found a way under 0.2 eV high on which it gives electrons to the conduction band.", "In DD-PBE0 and HISS, the other charge is the stable one after that hop."], "note_on_the_runs": "A run of rough relaxations has up to four, with the time of all and the steps of the longest.", "run_times": ["rough r²SCAN relaxations of a search, in our DFT code, 49 runs (167 to 168 atoms): 38 to 731 s each on 8 vCPUs (AMD EPYC, Intel Xeon).", "relaxations with a learned potential, and not DFT, 2 runs (167 atoms): 3 to 5 s each on one shared H100.", "r²SCAN relaxation and single point, in our DFT code, 5 runs (167 to 168 atoms): 172 to 309 s each on 8 vCPUs (AMD EPYC, Intel Xeon).", "single points in HSE06, DD-PBE0, HISS, with the search for lower states, in our DFT code, 4 runs (167 to 168 atoms): 40 to 51 s each on one H200.", "HSE06 relaxation and single point, in our DFT code, 4 runs (167 to 168 atoms): 21 to 29 s each on one H200.", "rough r²SCAN relaxations of a search, in our DFT code, 2 runs (167 atoms): 345 to 369 s each on 4 vCPUs (Intel Xeon).", "the molecule O₂ in each method, in our DFT code (2 atoms): 69 s on one H200.", "r²SCAN force constants by finite differences, in our DFT code (168 atoms): 182 s on 8 vCPUs (AMD EPYC).", "single points in r²SCAN, HSE06, DD-PBE0, HISS, with the search for lower states, in our DFT code (168 atoms): 133 s on one H200.", "single points in HSE06, with the search for lower states, in our DFT code (168 atoms): 43 s on one H200."]}